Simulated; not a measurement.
{"formula": "Zr4CoP", "space_group": "P4/mcc", "property": "relaxed structure and formation energy", "method": {"name": "r²SCAN", "program": "dft", "known_error": "On magnetic metals in our tests, it missed measured formation enthalpies by 0.08 eV per atom and volumes by 2% on average."}, "notes": ["A learned potential took the relaxation's first steps, and DFT finished it. No distortion of lower symmetry was looked for, except any that an order of spins or orbitals brings, so the crystal may be unstable against one.", "The hull is built from a list of measured and predicted phases of these elements, in the same method. Most of those were relaxed by a learned potential and then loosely by DFT, which in a few left the potential's cell as it was.", "In our tests the cohesive energies of 22 transition metals missed by 0.4 eV per atom on average, and a compound carries its elements' errors in proportion.", "The states at the Fermi level are averaged over about 0.1 eV.", "Our list of phases has no other structure of this formula, so none was compared.", "r²SCAN puts the magnetic metals Cr, Fe and Co too low in energy beside many of their compounds, so one that has been made can seem unstable, most of all where that element is among its competing phases. In our tests, the formation energies of CoSb, Co₂P, Zr₂Co, HfCo₂, FeGe, FeSi and Cr₃Si lay about 0.1 to 0.2 eV per atom above measured ones, but those of Pt's alloys with Cr or Fe (CrPt₃, FePt, FePt₃ and Fe₃Pt) lay about as far below."], "caution": "Some of these results are doubtful; see the notes after them.", "values": {"formation_energy_eV_per_atom": -0.618, "energy_above_hull_meV_per_atom": 117, "cohesive_energy_eV_per_atom": 5.76, "band_gap_eV": 0.0, "states_at_fermi_level_per_eV_per_atom": 0.88, "unenhanced_sommerfeld_coefficient_mJ_per_K2_per_mol_of_atoms": 2.07, "density_g_per_cm3": 6.78, "volume_Å3_per_atom": 18.56, "magnetic_order": "ferrimagnetic", "kind_of_order_is_decided_in_this_method": false, "net_moment_μB_per_formula_unit": 0.06, "dimensions_of_bonding": 3, "is_polar": false, "nearest_neighbours_Å": {"Zr–Co": 2.71, "P–P": 2.73}, "neighbours": {"Zr": "2 Co at 2.71 Å, 2 P at 2.79 Å and 11 Zr at 2.97 to 3.48 Å", "Co": "8 Zr at 2.71 Å and 2 Co at 2.73 Å", "P": "2 P at 2.73 Å and 8 Zr at 2.79 Å"}, "lowest_mixture_of_other_formulas": [{"formula": "Zr3P", "space_group": "P4_2/n", "share_of_atoms": 0.667, "formation_energy_eV_per_atom": -0.944, "structure_is_from": "the Materials Project"}, {"formula": "ZrCo", "space_group": "Pm-3m", "share_of_atoms": 0.333, "formation_energy_eV_per_atom": -0.318, "structure_is_from": "the Materials Project"}], "energy_above_that_mixture_meV_per_atom": 117}, "structure": {"cell": {"a": 6.386, "c": 5.46}, "sites": [["Zr", "8m", 0.1592, 0.3307, 0], ["Co", "2a", 0, 0, 0.25], ["P", "2c", 0.5, 0.5, 0.25]], "relaxed_in": "r²SCAN", "before_relaxation": {"source": "a calculated one from the Materials Project", "space_group": "P4/mcc", "cell": {"a": 6.418, "c": 5.463}, "sites": [["Zr", "8m", 0.1609, 0.3329, 0], ["Co", "2a", 0, 0, 0.25], ["P", "2c", 0.5, 0.5, 0.25]]}}, "notes_on_the_results": {"notes": ["The formation energy is relative to ω-Zr (lower in r²SCAN than its usual form), ferromagnetic fcc Co (lower in r²SCAN than its usual form) and black P (measured enthalpies start from red P or else from white P, which lies higher).", "The relaxed crystal is itself among the listed phases, one from the Materials Project, and the Materials Project or the COD lists a sample in its space group.", "The magnetic order is undecided, since the lowest states are too close to rank with confidence. DFT often gives a metal weak moments that the real one lacks, so this one's may not be real."]}, "run_times": {"relaxation_and_ground_state": ["r²SCAN single point, 8 runs (12 atoms): from 20 s (180 k-points, light settings) to 2.4 min (180 k-points, spin-polarised, light settings) on 4 vCPUs, summing to 8.4 min.", "r²SCAN single point, 9 runs (spin-polarised): from 22 s (24 atoms, 90 k-points, light settings) to 91 s (24 atoms, 128 k-points, light settings) on 16 vCPUs (AMD EPYC), summing to 9.0 min.", "r²SCAN relaxation (12 atoms, 160 k-points, spin-polarised, 7 steps): 87 s on 16 vCPUs (AMD EPYC).", "r²SCAN single point with band energies (12 atoms, 384 k-points, bands at 123 k-points, spin-polarised): 52 s on 16 vCPUs (AMD EPYC).", "Together these used 3.6 vCPU-hours."]}}